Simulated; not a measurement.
{"what": "the F 1s, Si 2p and O 1s XPS lines at a defect", "defect": "a dangling bond on O, backed by one Si", "passivant": "F in place of the O", "place": "3.3 Å into the amorphous SiO₂ from interface 1, the Si face, (0001), of 4H-SiC under SiO₂", "stack": "SiO₂ on the polar faces of 4H-SiC", "model": "The clean cell has 282 atoms and is 11.1 × 11.1 Å in the plane. It repeats 15 Å of 4H-SiC and 11 Å of amorphous SiO₂, with no vacuum. In the plane the 4H-SiC has r²SCAN's lattice constant (a = 3.078 Å). The film is one small, fully bonded network of about 2.2 g/cm³, which stands in for the glass. Interface 1 has 11 Si–O bonds to the film, with one C adatom on three Si. Interface 2 has eight C–Si and three C–O bonds to the film. The cell is one of 48 networks that were annealed by switching bonds under a model of springs, with eight H atoms on chosen sorts of site. The learned potential PET-MAD relaxed the lowest, and r²SCAN chose among eight for a low energy, a clean gap, a small field in the channel and a usual density. The cell was aged until 47 anneals and pushes with PET-MAD proposed nothing that r²SCAN put 0.01 eV lower. r²SCAN then relaxed its atoms and its period. A real interface has many local structures, and this is only one.", "method": "XPS binding energies by ΔSCF in VASP 6.6.1, with plane waves to 420 eV and PAW potentials, in the screened hybrid HSE06, the meta-GGA r²SCAN and the GGA PBEsol, each self-consistent. A binding energy is the total energy with one core electron taken from one atom, less the ground state's, with the atoms held. The valence electrons relax about the hole. The hole is spherical and has no spin, and the other core electrons are frozen, so there are no multiplets, spin–orbit splittings, satellites or widths. The structures were relaxed beforehand in our DFT code's HSE06. The runs have the one k-point (¼, ¼, ¼). The electron leaves the cell, and the hole's periodic images are removed by this study's own solution of Komsa and Pasquarello's model, with the layers' calculated optical permittivities. That leaves a lone hole at its nearest interface, with the thick layer on each side going on for ever, and with any layer of under 8.5 Å between them as it is. No layer has free carriers. The defect has the lowest form that a search found near its site, from starts that were built by rule or proposed by learned potentials. It's named as it was built, and its bonds show what it became. Only a few of the added and near atoms have a hole. Most near ones were picked for a bond to an added atom or for the largest change of their potential in our DFT code, so they aren't typical. Each charge has the spin that a search for lower electronic states found in our DFT code, and keeps it with the hole. Of the charges that stayed at the defect, those given are up to three that HSE06 has lowest as the Fermi level crosses the gap of 4H-SiC, with the one at its top, and the neutral one of a bare O vacancy. None under −4 was tried, and those over +4 only for some impurities and added protons. The defect's own images are removed by that model too, with static permittivities, and its cell is lined up with the clean stack at the far atoms. The PAW files are C, F, H, O and Si_GW. VASP's warning from BRMIX comes once, as a charged cell's run starts from neutral atoms' densities, and is harmless there. Where mixing didn't settle, a run went on by direct minimisation, and any error from FEXCP is that first try's.", "known_errors": "Against measurements, this study's HSE06 values (r²SCAN's at metals) were off on average by 0.32 eV (28.4%) in 55 shifts of atoms at interfaces or defects (with the right sign in 50 of the 51 of 0.3 eV or more), 0.33 eV (12.1%) in 16 shifts between layers (with the right sign in 16 of the 16 of 0.3 eV or more) and 0.42 eV (42% of a typical shift of 1 eV) in 38 lines counted from another element's or from a metal's Fermi level. Our marks are 25% with nine right signs in ten for each of the first two groups, and 0.5 eV for the third. By those, the first misses. Without GeO₂'s values, whose miss led us to change Ge's PAW file, the first group was 0.29 eV (26.6%) off, and the first misses. 49 more measured values have no calculated one. A measured peak's assignment to a bonding is itself often inferred, and some were measured on another shell, as Ga's and Ge's 3d. Of the shifts in the first two groups, Si's 36 were 0.20 eV (10.8%) off; O's 12 were 0.50 eV (32.1%) off. As a test of the frozen core, HSE06's shifts between gas molecules were set against all-electron ΔSCF in PySCF: F 1s was, on average over 9 shifts, 0.05 eV (3%) off, mostly too large; Si 2p was, on average over 5 shifts, 0.26 eV (12%) too large; O 1s was, on average over 15 shifts, 0.02 eV (1%) off. In r²SCAN, a cell of twice the area moved six shifts in three clean stacks by up to 0.04 eV (4% of a shift of 1 eV), and a 4 × 4 mesh of k-points by up to 0.01. A shift between two layers includes this model's interface dipole. Its error can only be judged from the band offsets, which have the functional's own error too. In our DFT code's HSE06 its barrier for holes from 4H-SiC into amorphous SiO₂, at its (0001) face, is 0.64 eV (23%) under the median of 4 laboratories' measurements, which span 1.1 eV. Over this study's defects the size checks average 0.02, 0.03 and 0.07 eV at charges 0, ±1 and ±2 (about 9, 3 and 6% of the initial-state changes), though far-reaching forms have none. At ±3 and ±4, where few have one, the correction for the defect's images averages 0.4 eV (25%). No higher charge has one, so those are the least sure. ", "conventions": "A shift is positive where the binding energy is higher, and counts from a layer's mean line in the clean stack: Si 2p from that of the 4H-SiC and O 1s from that of the amorphous SiO₂. A mean line is that of the layer's regular inner atoms, with their mean initial state and the mean screening of up to three of them. A shift's initial-state part is that of the core's Kohn–Sham level in the ground state, and its final-state part is the rest, which comes from how the hole is screened. Each binding energy is calculated as a difference from the same line in a gas, and put on an absolute scale by the measured F 1s at 694.23 eV in HF (as given in Huang, J. Chem. Theory Comput., 20, 7990, 2024), Si 2p at 107.3 eV in SiH₄ (as given in Ozaki, arXiv:1607.05544, 2016) and O 1s at 539.9 eV in H₂O (as given in Huang, J. Chem. Theory Comput., 20, 7990, 2024). A shift uses no measured value. The valence edge of 4H-SiC is its bulk's, at the layer's middle in the clean stack, in each functional's own bands, and a crystal's includes spin–orbit coupling. Its distance from this cell's last filled level is our DFT code's, with r²SCAN's for PBEsol. A measurement from the Fermi level is higher by that level's height over the edge. An IAO charge is an atom's charge in our DFT code's intrinsic atomic orbitals, in HSE06, without the hole. Atoms keep their numbers in the clean stack. A depth counts from the plane that divides two layers, which an interface's own atoms can lie on either side of. Interface 1 is the Si face, (0001), of 4H-SiC under SiO₂. Interface 2 is the C face, (000-1), of 4H-SiC under SiO₂. Added atoms follow the last. A change is an atom's binding energy with the defect, less its own in the clean stack. Places in Å count from the defect's centre, with z across the layers.", "mean_lines_of_the_clean_stack": [{"line": "Si 2p", "layer": "4H-SiC", "inner_atoms": 60, "of_which_a_hole_counts_in_the_mean": 1, "shift_eV": "the zero", "Si 2p binding energy from the valence edge of 4H-SiC, eV": {"HSE06": 99.22, "r²SCAN": 99.57, "PBEsol": 99.78}, "standard_deviation_of_their_initial_state_shifts_in_PBEsol_eV": 0.14, "slope_of_the_layer's_initial_state_shifts_along_z_in_PBEsol_eV_per_nm": -0.16, "part of the line that is screening by the other layers, in the continuum model, eV": 0.04}, {"line": "Si 2p", "layer": "amorphous SiO₂", "inner_atoms": 13, "of_which_a_hole_counts_in_the_mean": 3, "shift_eV": {"HSE06": 2.51, "r²SCAN": 2.57, "PBEsol": 2.38}, "Si 2p binding energy from the valence edge of 4H-SiC, eV": {"HSE06": 101.73, "r²SCAN": 102.15, "PBEsol": 102.16}, "standard_deviation_of_their_initial_state_shifts_in_PBEsol_eV": 0.21, "slope_of_the_layer's_initial_state_shifts_along_z_in_PBEsol_eV_per_nm": 0.25, "part of the line that is screening by the other layers, in the continuum model, eV": -0.19}, {"line": "O 1s", "layer": "amorphous SiO₂", "inner_atoms": 29, "of_which_a_hole_counts_in_the_mean": 3, "shift_eV": "the zero", "O 1s binding energy from the valence edge of 4H-SiC, eV": {"HSE06": 530.75, "r²SCAN": 531.24, "PBEsol": 531.48}, "standard_deviation_of_their_initial_state_shifts_in_PBEsol_eV": 0.14, "slope_of_the_layer's_initial_state_shifts_along_z_in_PBEsol_eV_per_nm": 0.25, "part of the line that is screening by the other layers, in the continuum model, eV": -0.17}], "the_same_atoms_in_the_clean_stack": [{"atom": "Si200", "place": "3.7 Å into the amorphous SiO₂ from interface 1", "bonds_angstrom": {"O190": 1.597, "O278": 1.615, "O227": 1.618, "O244": 1.63}, "iao_charge": 1.82, "Si 2p shift, eV": {"HSE06": 2.08, "r²SCAN": 2.15, "PBEsol": 1.95}, "parts_of_PBEsol's_shift_eV": {"initial_state": 0.38, "final_state": 1.57}}, {"atom": "O279", "place": "1.0 Å into the amorphous SiO₂ from interface 1", "bonds_angstrom": {"Si219": 1.665, "Si166": 1.686}, "bond_angles_degrees": [120], "iao_charge": -0.89, "O 1s shift, eV": {"HSE06": -0.44, "r²SCAN": -0.43, "PBEsol": -0.46}, "parts_of_PBEsol's_shift_eV": {"initial_state": 0.34, "final_state": -0.8}}], "with_the_defect": [{"charge": "0", "net_spin_moment_mu_B": 0, "Fermi levels at which our DFT code's HSE06 has it lowest of the charges that stayed at the defect, in eV over the valence edge of 4H-SiC where that layer comes nearest, in a gap of 3.13 eV": [0.0, 3.13], "place": "3.3 Å into the amorphous SiO₂ from interface 1", "new_bonds_angstrom": {"Si200–F283": 1.57}, "atoms_with_a_hole": [{"atom": "F283", "which": "added", "place": "3.3 Å into the amorphous SiO₂ from interface 1", "bonds_angstrom": {"Si200": 1.568}, "iao_charge": -0.53, "F 1s binding energy from the valence edge of 4H-SiC, eV": {"HSE06": 684.77, "r²SCAN": 685.29, "PBEsol": 685.45}}, {"atom": "Si200", "which": "bonded to the added F", "place": "3.7 Å into the amorphous SiO₂ from interface 1", "bonds_angstrom": {"F283": 1.568, "O278": 1.602, "O227": 1.61, "O244": 1.616}, "iao_charge": 1.9, "Si 2p shift, eV": {"HSE06": 2.82, "r²SCAN": 2.88, "PBEsol": 2.65}, "parts_of_PBEsol's_shift_eV": {"initial_state": 0.97, "final_state": 1.68}, "change_eV": {"HSE06": 0.74, "r²SCAN": 0.73, "PBEsol": 0.7}, "parts_of_PBEsol's_change_eV": {"initial_state": 0.59, "final_state": 0.11}}, {"atom": "O279", "which": "2.8 Å from the defect's centre", "place": "1.0 Å into the amorphous SiO₂ from interface 1", "bonds_angstrom": {"Si219": 1.645, "Si166": 1.662}, "bond_angles_degrees": [121], "iao_charge": -0.89, "O 1s shift, eV": {"HSE06": -0.81, "r²SCAN": -0.8, "PBEsol": -0.83}, "parts_of_PBEsol's_shift_eV": {"initial_state": -0.11, "final_state": -0.72}, "change_eV": {"HSE06": -0.37, "r²SCAN": -0.37, "PBEsol": -0.37}, "parts_of_PBEsol's_change_eV": {"initial_state": -0.44, "final_state": 0.07}}], "near_atoms_angstrom": {"F283": [0.0, 0.0, 0.0], "Si200": [-1.4, 0.57, 0.43], "O244": [-1.25, 2.17, 0.53], "O278": [-2.49, 0.14, -0.66], "O227": [-1.83, -0.14, 1.81], "O279": [1.54, 0.09, -2.35], "O267": [2.72, -1.18, -0.16], "O269": [1.63, 1.41, 2.19], "Si219": [2.6, -1.02, -1.76], "O234": [-0.84, -2.17, -2.42], "O221": [1.59, -2.65, 1.68], "Si192": [-1.32, -0.44, 3.32], "H182": [-1.29, 2.86, -1.77], "O265": [-0.33, -1.71, 3.33], "O229": [-0.82, -3.74, -0.29], "O223": [-0.44, 0.86, 3.75], "Si216": [0.6, 2.0, 3.31]}, "PBEsol's initial-state changes of the near atoms' lines, with no hole, eV": {"Si200 2p": 0.59, "O244 1s": 0.32, "O278 1s": 0.3, "O227 1s": 0.26, "O279 1s": -0.44, "O267 1s": -0.04, "O269 1s": 0.12, "Si219 2p": -0.14, "O234 1s": -0.02, "O221 1s": 0.07, "Si192 2p": 0.16, "O265 1s": 0.12, "O229 1s": 0.07, "O223 1s": 0.13, "Si216 2p": 0.11}}], "agreement_of_the_functionals_on_the_changes": {"margin": 0.1, "all methods": {"on_each_atom's_sign": {"agree": 2, "disagree": 0}, "on_each_pair's_order": {"agree": 1, "disagree": 0}}, "r²SCAN against HSE06": {"on_each_atom's_sign": {"agree": 2, "disagree": 0}, "on_each_pair's_order": {"agree": 1, "disagree": 0}, "mean_difference": -0.005, "mean_absolute_difference_as_percent_of_the_mean_size": 0.9, "mean_absolute_difference_in_changes_between_atoms_as_percent_of_their_mean_size": 0.9}, "PBEsol against HSE06": {"on_each_atom's_sign": {"agree": 2, "disagree": 0}, "on_each_pair's_order": {"agree": 1, "disagree": 0}, "mean_difference": -0.02, "mean_absolute_difference_as_percent_of_the_mean_size": 3.6, "mean_absolute_difference_in_changes_between_atoms_as_percent_of_their_mean_size": 3.6}}, "median minutes for one hole on 32 CPUs, with each functional starting from the last one's orbitals": {"PBEsol": 2.9, "r²SCAN": 3.6, "HSE06": 18.4}, "run_times": ["single points of the ground state in VASP, in PBEsol, then r²SCAN, then HSE06, 2 runs (281 to 282 atoms): 1,246 to 1,573 s each on 32 vCPUs (AMD EPYC, Intel Xeon).", "single points with a core hole in VASP, in PBEsol, then r²SCAN, then HSE06, 12 runs (281 to 282 atoms): 1,076 to 1,950 s each on 32 vCPUs (AMD EPYC, Intel Xeon)."]}